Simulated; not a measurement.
{"formula": "Ca3HfZr2N6", "space_group": "C2/m", "property": "point defect", "of": {"defect": "Pr on Ca's site", "site": ["Ca", "2a", 0, 0, 0]}, "method": {"name": "HSE06 supercell at one k-point, with the atoms held where r²SCAN left them after a search in PBEsol, and corrected for its size, with the 4f electrons of Pr held in the core, as many as Pr³⁺ has", "program": "VASP 6.6.1, with our DFT code for the band gap and the permittivities, and pydefect 0.10.1 for the correction", "known_error": "This sort of defect wasn't checked systematically, but donors' levels deeper than 0.1 eV were 0.3 eV from measured ones on average, and anion vacancies' 0.5 eV; any level at which the 4f shell of Pr gains or loses an electron is missing, and so is any charge that needs one."}, "notes": ["Charges from +1 to −1 were calculated, in a supercell of 72 atoms whose images lie 9.9 Å apart. There, at one mean-value k-point, away from Γ, VASP relaxed eleven defect structures with PBEsol, and then, with r²SCAN, the best at each charge that the defect held. A relaxation stops, often at its first step in the second functional, once it is predicted to gain under 4 meV more in the first or 8 meV in the second, and that gain is counted. One that runs out of steps may have up to 50 meV left. The size correction (after Kumagai and Oba) uses a static permittivity of 29 to 93 by axis. Of two sites it is on the one that is lowest at a charge of +1, by 0.01 eV in PBEsol. Its other charges were started only there, and on another site its levels may differ.", "Only the nearest neighbours are listed, so longer bonds may be left out.", "A shallow level's depth isn't the hybrid's own, since the model takes its mass and permittivity from the study in r²SCAN."], "caution": "Some of these results are doubtful; see the notes after them.", "values": {"host_band_gap_eV": 1.41, "stable_charges": [1, 0], "transition_levels": [{"charges": "+1/0", "above_valence_band_eV": 1.41, "below_conduction_band_eV": 0.0, "kind": "shallow donor"}]}, "structure": {"cell": {"a": 14.691, "b": 3.3, "c": 6.767, "beta": 105.31}, "sites": [["Ca", "2a", 0, 0, 0], ["Ca", "4i", 0.3335, 0, 0.6664], ["Hf", "2c", 0, 0, 0.5], ["Zr", "4i", 0.3337, 0, 0.1672], ["N", "4i", 0.1578, 0, 0.6016], ["N", "4i", 0.1744, 0, 0.0638], ["N", "4i", 0.4927, 0, 0.2718]], "relaxed_in": "r²SCAN", "starting_structure": "a calculated one from the Alexandria database"}, "ground_state": {"method": "r²SCAN", "program": "our DFT code", "energy_above_hull_meV_per_atom": 1, "magnetic_order": "none"}, "notes_on_the_results": {"notes": ["VASP then ran HSE06 on two of the defect's structures and on the perfect cell, with the atoms held. Those are the states that were stable in r²SCAN or might become so, and the hybrid hasn't tested any other charge. The valence-band top is the perfect cell's highest level, moved by r²SCAN's step from its k-point to the true top, and the gap of 1.4 eV is HSE06's by our DFT code. These values leave out spin–orbit coupling, which narrows the ground state's gap by 0.02 eV.", "As the Fermi level rises through the gap, the defect's charge goes from +1 to 0. (+1/0) is shallow: no deeper state of its electron was found, and a hydrogen-like model with a calculated band mass of 0.31 free-electron masses binds it by under 0.01 eV. No negative state was found to be stable in the gap.", "Counting from the valence-band top, the study from r²SCAN's energies, in the same gap, has (+1/0) shallow, under 0.01 eV from the conduction-band bottom by a hydrogen-like model.", "At a charge of +1, it has 6 N at 2.49 Å, where Ca had 6 N at 2.49 Å.", "In HSE06 some of the charge is in a band at a charge of 0, so that state is left out.", "The 4f electrons of Pr are held in the core, so any band edge, level or trapping that they would bring is left out. At a charge of −1 the extra electrons spread widely from each of the search's usual starting structures that settled in PBEsol, whose conduction band lies too low. So four distorted starting structures were relaxed again at a k-point where that band lies 0.48 eV higher. None gave a settled structure with those electrons localised in the gap. A DX centre isn't ruled out.", "These further numbers aren't settled. A state at a charge of 0 isn't counted, since some of the charge is in a band. If it is counted, then by HSE06's own states, at +1 and 0, (+1/0) lies 0.10 eV inside the conduction band. The energy of so spread an electron depends on the cell. At its one k-point, the perfect crystal's lowest empty level lies 0.38 eV above the conduction-band bottom, and the electron gains up to 0.14 eV by exchange with itself.", "The remaining notes are on the crystal's structure and ground state.", "At its size, the gap in r²SCAN is typically 20 to 40% too narrow, by our tests, and can be under half the real one."]}, "run_times": {"this_property": ["Our DFT code, r²SCAN single point (12 atoms, 64 k-points): 11 s on 4 vCPUs (AMD EPYC).", "Our DFT code, HSE06 single point with band energies (12 atoms, 96 k-points, bands at 2 k-points): 52 min on 16 vCPUs (AMD EPYC).", "Our DFT code, r²SCAN single point with band energies (12 atoms, 135 k-points, bands at 4 k-points): 20 s on 4 vCPUs (Intel Xeon).", "Our DFT code, r²SCAN DFPT Γ-point phonons, permittivity and Born charges with their ground state (12 atoms, 160 k-points, further k-points of its own for the field's response): 89 s on 16 vCPUs (AMD EPYC).", "pydefect, finite-size charge corrections, 11 runs: 2 to 4 s each on 4 vCPUs, summing to 28 s.", "Its runs, timed or not, include those on the perfect crystal, and the semilocal search for the defect's structures."]}}